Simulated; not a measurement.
{"material": "amorphous Si₅₇Al₁₈B₁₈P₇ oxide", "family": "silicate glasses and oxynitrides", "design": {"base": "Si", "second": "Al", "second_percent": 18, "third": "B", "third_percent": 18, "fourth": "P", "fourth_percent": 7, "nitrogen": 0}, "nominal_atomic_percent": {"Al": 6.3, "B": 6.3, "O": 64.97, "P": 2.45, "Si": 19.96}, "method": "One cell of this glass, which learned potentials quenched from the melt and DFT then relaxed. One cell's values scatter about the glass's. Springs kept the hot anions from pairing. So fast a quench leaves more disorder than a real glass has, and the composition may really crystallise or unmix. VASP then calculated the cells in r²SCAN+rVV10 at one k-point, without spin. A cell counts as relaxed if no force is over 0.15 eV/Å. A learned potential proposes how the ions follow a strain or a field, and directions in which it slides are pinned. That can leave one cell's modulus a fifth too high. The moduli are Voigt's averages, an upper bound. Neighbours are counted within 1.32 times the cation's usual distance to its three nearest anions, and their means are over the cations. The mean bond length averages each kind of bond's median. The formation energy is from the elements' crystals and molecules, whose runs had their own cutoff and k-meshes, with no correction. The electrons' responses are plain r²SCAN's. The spectrum is of independent electrons on a finer mesh, with the empty bands raised by HSE06's shift. Tauc's line is fitted where α is 30,000 to 200,000 per cm, and no gap is given where it ends well below the cells' lowest transitions. The index is at 633 nm, from ε∞ in a finite field, with that spectrum's dispersion.", "check_against_measurements": {"summary": "Against measurements on dense films and bulk glasses of oxides and oxynitrides, this method's mean error, and its root-mean-square error in a change, were: density 1% low and 5% (45 cases); Young's modulus 18% low and 21% (29 cases); index 1% high and 3% (34 cases); dielectric constant κ 3% low and 37% (76 cases); Tauc gap 13% low and 23% (31 cases, and 1 with no value). Over amorphous materials of all sorts, they were 1% high and 2% for 50 bond lengths, and 1% high and 13% for 53 coordination numbers. No formation energy or thermal conductivity was compared.", "properties": {"density": {"bar": "met", "least_change_taken_as_resolved": "12%"}, "Young's modulus": {"bar": "missed, with an error in a change of 21% (23% among films), against a bar of 11% and 64% for predicting no change", "least_change_taken_as_resolved": "26%"}, "refractive index": {"bar": "missed, with an error in a change of 4.1% among films, against a bar of 3.5% and 19% for predicting no change", "least_change_taken_as_resolved": "7%"}, "dielectric constant κ": {"bar": "missed, with an error in a change of 37% (45% among films), against a bar of 15% and 90% for predicting no change", "least_change_taken_as_resolved": "57%"}, "Tauc gap": {"bar": "missed, with an error in a change of 23%, against a bar of 9% and 39% for predicting no change", "least_change_taken_as_resolved": "26%"}, "mean bond length": {"bar": "missed, with an error in a change of 2.7% among films, against a bar of 2% and 22% for predicting no change", "least_change_taken_as_resolved": "4%"}, "mean coordination number": {"bar": "missed, with an error in a change of 13% (15% among films), against a bar of 10% and 69% for predicting no change", "least_change_taken_as_resolved": "17%"}}}, "atoms_in_the_cell": {"Al": 7, "B": 6, "O": 67, "P": 3, "Si": 20}, "density_g_per_cm3": 2.265, "youngs_modulus_gpa": 64.699, "mean_coordination": 3.861, "mean_bond_length_angstrom": 1.606, "formation_energy_ev_per_atom": -2.859, "static_dielectric_constant": 4.109, "refractive_index": 1.488, "tauc_gap_ev": 7.397, "bulk_modulus_gpa": 39.11, "shear_modulus_gpa": 26.423, "electronic_dielectric_constant": 2.19, "hse06_gap_between_levels_at_gamma_ev": 5.2, "failures": [], "structure_from_the_learned_potential": {"cubic_cell_side_angstrom": 11.341, "positions_angstrom": {"Al": [[8.032, 11.281, 5.698], [7.162, 5.434, 2.026], [6.551, 8.79, 1.002], [5.613, 1.542, 9.524], [3.296, 8.544, 7.776], [4.216, 6.246, 8.561], [10.272, 5.024, 6.51]], "B": [[3.196, 9.271, 1.23], [9.048, 4.001, 3.584], [7.979, 7.124, 11.172], [8.97, 5.045, 9.909], [4.002, 8.27, 10.76], [10.308, 9.662, 5.799]], "O": [[10.359, 3.636, 3.694], [1.828, 7.821, 4.212], [5.346, 0.658, 8.088], [10.154, 4.51, 10.288], [4.195, 3.679, 2.852], [7.891, 1.622, 6.141], [8.634, 4.775, 2.587], [8.074, 4.417, 9.141], [5.127, 8.49, 0.139], [8.106, 3.486, 4.521], [9.643, 10.707, 6.17], [10.625, 9.074, 11.223], [11.028, 2.251, 11.245], [8.934, 10.256, 9.523], [5.769, 3.192, 9.079], [0.432, 9.029, 2.338], [6.292, 6.152, 3.385], [6.866, 10.641, 1.336], [0.542, 1.932, 2.418], [6.96, 1.196, 10.628], [3.426, 8.874, 2.501], [2.107, 1.294, 0.365], [0.052, 9.568, 4.998], [1.398, 4.187, 10.915], [9.311, 9.941, 2.023], [8.138, 8.052, 8.276], [6.292, 9.819, 9.048], [0.116, 10.908, 9.386], [7.691, 8.475, 10.838], [6.173, 4.372, 1.16], [8.699, 6.322, 10.42], [10.002, 6.126, 7.833], [2.833, 8.492, 0.162], [4.432, 9.665, 7.161], [3.48, 5.26, 9.752], [2.411, 3.318, 7.05], [4.431, 0.886, 10.781], [3.399, 6.218, 2.823], [2.92, 2.649, 9.457], [5.861, 5.72, 8.297], [9.525, 3.442, 6.627], [7.417, 6.929, 1.053], [3.862, 3.472, 0.347], [6.378, 8.63, 2.755], [3.98, 7.927, 9.446], [7.057, 3.883, 6.791], [2.582, 10.808, 10.01], [8.255, 1.156, 1.726], [10.272, 7.595, 3.827], [5.676, 1.85, 1.59], [7.508, 7.811, 4.76], [4.783, 7.798, 4.45], [3.344, 10.658, 1.054], [6.869, 10.397, 6.553], [1.199, 2.786, 4.822], [0.028, 11.225, 0.999], [3.36, 6.924, 7.23], [7.923, 11.033, 3.972], [1.534, 4.332, 2.771], [9.712, 8.274, 6.202], [10.694, 8.508, 8.679], [1.788, 0.869, 7.878], [9.163, 5.803, 5.365], [0.578, 5.018, 6.077], [2.973, 4.73, 4.929], [0.408, 2.98, 8.783], [1.83, 9.486, 7.91]], "P": [[8.16, 3.099, 6.039], [3.141, 0.271, 11.183], [6.221, 7.59, 3.844]], "Si": [[0.358, 8.444, 3.851], [0.551, 1.382, 0.927], [6.623, 4.324, 8.378], [9.1, 7.294, 4.918], [1.579, 10.834, 8.677], [3.038, 4.705, 3.317], [2.962, 3.958, 10.452], [8.167, 11.02, 2.428], [0.539, 3.197, 3.41], [10.766, 9.791, 1.321], [9.638, 7.649, 7.846], [1.774, 4.015, 5.76], [10.451, 9.718, 9.73], [5.686, 10.507, 7.63], [1.865, 2.437, 8.26], [3.324, 7.649, 3.542], [6.855, 1.021, 0.842], [7.711, 9.214, 9.319], [4.997, 3.346, 1.472], [0.064, 3.516, 10.285]]}}, "structure_relaxed_by_dft": {"cubic_cell_side_angstrom": 11.323, "positions_angstrom": {"Al": [[8.029, 11.251, 5.708], [7.147, 5.429, 2.014], [6.531, 8.781, 1.002], [5.598, 1.532, 9.52], [3.271, 8.503, 7.753], [4.215, 6.233, 8.547], [10.259, 5.018, 6.516]], "B": [[3.177, 9.26, 1.232], [9.041, 4.006, 3.58], [7.971, 7.127, 11.158], [8.965, 5.055, 9.879], [3.985, 8.245, 10.742], [10.292, 9.628, 5.798]], "O": [[10.352, 3.644, 3.688], [1.821, 7.778, 4.196], [5.296, 0.655, 8.084], [10.157, 4.535, 10.256], [4.204, 3.673, 2.862], [7.901, 1.611, 6.126], [8.617, 4.777, 2.582], [8.069, 4.402, 9.127], [5.113, 8.467, 0.136], [8.1, 3.48, 4.519], [9.632, 10.672, 6.188], [10.612, 9.061, 11.192], [10.993, 2.255, 11.219], [8.915, 10.263, 9.502], [5.763, 3.181, 9.077], [0.43, 9.01, 2.328], [6.284, 6.144, 3.376], [6.838, 10.622, 1.346], [0.566, 1.951, 2.406], [6.952, 1.168, 10.609], [3.419, 8.866, 2.499], [2.075, 1.277, 0.325], [0.047, 9.521, 4.995], [1.399, 4.175, 10.897], [9.275, 9.889, 2.009], [8.106, 8.054, 8.269], [6.261, 9.82, 9.056], [0.128, 10.901, 9.371], [7.678, 8.481, 10.828], [6.16, 4.371, 1.144], [8.675, 6.324, 10.393], [9.948, 6.108, 7.839], [2.818, 8.478, 0.162], [4.417, 9.625, 7.155], [3.499, 5.251, 9.753], [2.429, 3.33, 7.038], [4.42, 0.894, 10.778], [3.424, 6.218, 2.797], [2.924, 2.644, 9.444], [5.858, 5.708, 8.281], [9.523, 3.433, 6.613], [7.406, 6.926, 1.056], [3.843, 3.449, 0.365], [6.372, 8.615, 2.753], [3.963, 7.906, 9.423], [7.059, 3.858, 6.786], [2.604, 10.79, 9.97], [8.253, 1.138, 1.734], [10.245, 7.574, 3.806], [5.678, 1.846, 1.592], [7.497, 7.793, 4.75], [4.783, 7.789, 4.448], [3.32, 10.646, 1.04], [6.856, 10.386, 6.57], [1.212, 2.831, 4.814], [11.314, 11.218, 1.017], [3.342, 6.881, 7.21], [7.928, 10.983, 3.986], [1.547, 4.354, 2.757], [9.689, 8.24, 6.193], [10.661, 8.512, 8.647], [1.799, 0.871, 7.852], [9.158, 5.775, 5.351], [0.587, 5.041, 6.1], [2.98, 4.763, 4.921], [0.418, 2.983, 8.759], [1.817, 9.462, 7.882]], "P": [[8.16, 3.084, 6.03], [3.13, 0.271, 11.153], [6.213, 7.577, 3.837]], "Si": [[0.357, 8.412, 3.836], [0.533, 1.383, 0.921], [6.619, 4.311, 8.367], [9.082, 7.268, 4.904], [1.585, 10.815, 8.649], [3.052, 4.714, 3.308], [2.964, 3.951, 10.444], [8.152, 10.982, 2.438], [0.55, 3.219, 3.395], [10.739, 9.767, 1.315], [9.602, 7.637, 7.834], [1.788, 4.05, 5.761], [10.434, 9.717, 9.706], [5.656, 10.489, 7.627], [1.876, 2.438, 8.237], [3.326, 7.64, 3.539], [6.853, 1.008, 0.845], [7.687, 9.222, 9.311], [4.993, 3.336, 1.476], [0.062, 3.517, 10.26]]}}, "run_times": ["melt and quench on the learned potential PET-MAD-S 1.6 (with VASP's single points, to correct its pressure), 6 runs (97 to 103 atoms): 5,346 to 6,908 s each on 4 vCPUs (AMD EPYC).", "r²SCAN+rVV10 relaxation in VASP, 6 runs (97 to 103 atoms): 314 to 917 s each on 16 vCPUs (AMD EPYC).", "r²SCAN response to a field in VASP, 4 runs (97 to 103 atoms): 1,144 to 1,418 s each on 16 vCPUs (AMD EPYC).", "r²SCAN response to a field in VASP (again, by damped steps, as the Born charges had missed their sum rule), 4 runs (97 to 103 atoms): 1,527 to 3,704 s each on 16 vCPUs (AMD EPYC).", "r²SCAN+rVV10 force constants in VASP, 4 runs (97 to 103 atoms): 449 to 873 s each on 16 vCPUs (AMD EPYC).", "r²SCAN+rVV10 elastic constants in VASP, 6 runs (97 to 103 atoms): 696 to 1,535 s each on 16 vCPUs (AMD EPYC, Intel Xeon).", "HSE06 levels in VASP, 4 runs (97 to 103 atoms): 148 to 195 s each on 16 vCPUs (AMD EPYC, Intel Xeon).", "r²SCAN optical spectrum in VASP, 4 runs (97 to 103 atoms): 435 to 654 s each on 16 vCPUs (AMD EPYC, Intel Xeon)."]}